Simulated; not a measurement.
{"formula": "NiSbS", "space_group": "P2_13", "property": "electric field gradients and quadrupole couplings", "method": {"name": "r²SCAN", "program": "our DFT code", "known_error": "In our tests on 74 crystals, 83 quadrupole couplings of various elements lay typically 10% from the measured ones, and within 25% four times in five, though small ones can be far off."}, "notes": ["The gradients are for atoms at rest. Vzz is the tensor's principal value of largest size. A coupling is the size of eQVzz/h, for the isotope's tabulated quadrupole moment Q (Stone, IAEA, INDC(NDS)-0833, 2021).", "Spin–orbit coupling is left out, which can move the gradients at and beside Sb. In our tests it moved some heavy elements' by next to nothing, and Bi's in Bi₂Se₃ by over half.", "The gradient at Ni is less sure than the known error says. In our repeats of gradients over 0.3 × 10²¹ V/m² that passed our other checks, our DFT code's and VASP's sizes differed by over a quarter at 17 of 48 sites of Ni and 12 of 44 of Ir, against 4% of all others."], "caution": "Some of these results are doubtful; see the notes after them.", "structure": {"cell": {"a": 5.933}, "sites": [["Ni", "4a", 0.267, 0.267, 0.267], ["Sb", "4a", 0.6226, 0.6226, 0.6226], ["S", "4a", 0.8689, 0.8689, 0.8689]], "relaxed_in": "r²SCAN", "starting_structure": "a measured one from the Crystallography Open Database"}, "values": {"sites": {"Ni": {"Vzz_1e21_V_per_m2": -0.14, "asymmetry": 0.0, "isotope": "61Ni", "quadrupole_coupling_size_MHz": 0.553, "highest_NQR_line_MHz": 0.277}, "Sb": {"Vzz_1e21_V_per_m2": 31.5, "asymmetry": 0.0, "Vzz_axis": "along ⟨111⟩ (towards a neighbouring S)", "isotope": "121Sb", "quadrupole_coupling_size_MHz": 414, "highest_NQR_line_MHz": 124}, "S": {"Vzz_1e21_V_per_m2": 3.63, "asymmetry": 0.0, "isotope": "33S", "quadrupole_coupling_size_MHz": 6.1, "highest_NQR_line_MHz": 3.05}}}, "ground_state": {"method": "r²SCAN", "program": "our DFT code", "energy_above_hull_meV_per_atom": 0, "magnetic_order": "none"}, "notes_on_the_results": {"notes": ["By Löwdin's projections, Sb's p orbital along the axis of Vzz holds 0.77 electrons, and the two across it 1.12 each on average. These counts move charge from anions to cations, so they compare only between sites with like neighbours, and to about 0.03 electron. They can explain a change of tens of percent in a gradient, but no smaller one.", "At Ni and S, a coarser mesh of k-points may change the gradient by up to a quarter, or by 0.04 × 10²¹ V/m² where it is small."]}, "run_times": {"this_property": ["Our DFT code, r²SCAN single point with electric field gradients (12 atoms, 1,024 k-points): 15 s on 16 vCPUs (Intel Xeon).", "Our DFT code, r²SCAN single point with electric field gradients (12 atoms, 432 k-points): 31 s on 4 vCPUs (Intel Xeon).", "Our DFT code, r²SCAN single point (12 atoms, 432 k-points): 39 s on 4 vCPUs (Intel Xeon).", "Together these used 8.7 vCPU-minutes."]}}